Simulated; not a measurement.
{"formula": "Mn2Co4Ga2C", "space_group": "I4/mmm", "property": "optical response and colour of a metal", "method": {"name": "r²SCAN", "program": "dft", "known_error": "In our tests on 21 metals, its reflectance near 633 nm missed the measured one by 4 percentage points in the median, but by 19 to 28 in copper, TiN and AuAl₂, and in an earlier test by 38 in VN."}, "notes": ["The spectrum is that of independent particles, without local fields or spin–orbit coupling. The free electrons' damping isn't calculated, but taken as 0.1 eV. The transitions between bands are smeared by 0.1 eV, and their lifetimes, which would smooth peaks and dips, are left out.", "A reflectance is a flat surface's at normal incidence, and the colour is that of its mirror reflection in daylight. They and ε are means over polarisations. The film is free-standing and has that mean ε, and the sunlight is AM1.5G. The sphere is far smaller than the wavelength, and a value for a range is a mean over photon energy. The dip is the lowest clear local minimum from 390 to 750 nm, and its place is only rough.", "These are the figures of the magnetic order that is given, and can change much with that order. The plasma energy and colour can be far off if the moments are false.", "The lowest plasmon is taken as the first energy at which ε₁ rises through zero with an ε₂ under 2, or under 5 if that zero is sharp. The strongest peak of energy loss can lie far higher. Over 8 eV ε₁ often grazes zero, so the plasmon can be many eV wide, and another zero could have counted. Its energy hasn't been tested against measurement.", "The remaining notes are on the crystal's structure and ground state.", "r²SCAN puts the magnetic metals Cr, Fe and Co too low in energy beside many of their compounds, so one that has been made can seem unstable, most of all where that element is among its competing phases.", "r²SCAN can give a metal moments that are too large, or that the real one lacks, and can choose the wrong order."], "values": {"unscreened_plasma_energy_of_free_electrons_eV": 3.37, "least_unscreened_plasma_energy_over_polarisations_eV": 3.23, "polarisation_of_plasmon_and_onset": "none, as they are those of the mean ε", "lowest_plasmon_eV": 17.41, "interband_onset_eV": null, "reflectance_percent": {"450 nm": 49, "550 nm": 50, "633 nm": 48, "650 nm": 48}, "permittivity_at_633_nm": {"ε1": 11, "ε2": 19}, "dip_in_reflectance": {"wavelength_nm": 740, "reflectance_percent": 46}, "interband_ε2": {"0.5 eV": 33, "0.75 eV": 24, "1 eV": 24, "1.25 eV": 23, "1.5 eV": 17, "2 eV": 19, "3 eV": 15, "5 eV": 10}, "colour_CIELAB": {"L*": 76, "a*": -3, "b*": 1, "C*": 3}, "sunlight_absorbed_by_an_opaque_piece_percent": 49, "daylight_through_a_10_nm_film_percent": 21, "width_of_hyperbolic_range_eV": 0.0, "absorption_of_a_small_sphere_in_water_um2_per_um3": {"400 to 700 nm": 12, "700 to 1350 nm": 5.3}, "mean_interband_ε2_from_800_to_2500_nm": 24}, "structure": {"cell": {"a": 5.575, "c": 6.509}, "sites": [["Mn", "4e", 0, 0, 0.2889], ["Co", "8h", 0.2439, 0.2439, 0], ["Ga", "4d", 0, 0.5, 0.25], ["C", "2a", 0, 0, 0]], "relaxed_in": "r²SCAN", "starting_structure": "a calculated one from the Alexandria database"}, "ground_state": {"method": "r²SCAN", "program": "dft", "energy_above_hull_meV_per_atom": 37, "magnetic_order": "ferromagnetic"}, "notes_on_the_results": {"notes": ["The free electrons' plasma energy is 3.37 eV (3.4 across c and 3.2 along c). The mean ε₁ first rises through zero at 0.71 eV, but with an ε₂ of 27 that is too damped to count as a plasmon. The lowest zero that is sharp, or has little loss, is the plasmon at 17.41 eV.", "Up to 8 eV, the mean ε₂ of the transitions between bands has a local peak of 22 at 2.2 eV. It is already over 1 at 0.3 eV, the lowest energy that is looked at, so no onset is given. A clear window, in which it stays under 1 just above the plasmon, is looked for only where the plasmon lies under 5 eV.", "At 633 nm, depending on the polarisation, it reflects 49% across c and 44% along c, a contrast of 5 points.", "The absorption of a small sphere of it in water has no strong, clear peak between 0.5 and 5 eV, but rises to 45 μm² per μm³ by 5 eV. The sphere's plasmon needs ε₁ near −3.5 and a small ε₂.", "From 4.40 eV to 5.11 eV, ε₁ is negative for one polarisation and positive for another, and that is the widest of several such stretches. But to count as hyperbolic it has to be larger in size than ε₂ in both, and no such range is 0.05 eV wide. Within that stretch it comes nearest at 4.60 eV, where ε is 1.3 + 11i across c and −0.84 + 11i along c."]}, "run_times": {"this_property": ["r²SCAN single point with independent-particle optics (9 atoms, 10×10×10 k-mesh, 135 bands, k·p interpolation between the k-points, spin-polarised): 2.7 min on 4 vCPUs (AMD EPYC)."]}}